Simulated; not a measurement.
{"formula": "Nb1.875Mo0.125O5", "space_group": "C2/c", "property": "random alloy", "of": {"alloy": "(Nb1-xMox)2O5", "x": 0.062}, "method": {"name": "r²SCAN on a special quasirandom cell of 56 atoms, at 0 K and without the entropy of mixing; the gap is HSE06's without spin–orbit coupling, from that cell's highest filled level to its lowest empty one", "program": "The DFT code, and icet 4.0 for the arrangement", "known_error": "In our one test on a magnet of a 4d or 5d metal HSE06's gap was about 2 eV wider than the measured one, and in 44 magnetic insulators of 3d metals it missed by 0.7 eV on average."}, "notes": ["The gap is that of one small arrangement, whose outermost levels may lie on a few atoms, so it can differ in a larger cell.", "In our tests two codes' mixing energies differed by up to 1.3 meV per atom, which here would be 0.08 eV in the interaction parameter.", "Without a U, r²SCAN's gap in a compound with moments on an open d shell can be several times too narrow, or missing.", "The cell holds a single Mo atom, so it shows an isolated impurity and no clusters.", "The formation energy is relative to bcc Nb, bcc Mo and O₂ molecules."], "caution": "Some of these results are doubtful; see the notes after them.", "structure": {"cell": {"a": 12.791, "b": 4.897, "c": 5.565, "beta": 104.67}, "sites": [[{"Nb": 0.938, "Mo": 0.062}, "8f", 0.1404, 0.242, 0.2514], ["O", "4e", 0, 0.1064, 0.25], ["O", "8f", 0.1099, 0.4445, 0.9732], ["O", "8f", 0.2052, 0.0712, 0.6274]], "relaxed_in": "r²SCAN", "starting_structure": "one between the relaxed Nb2O5 and Mo2O5, both begun in the structure of Nb2O5, which is a measured one from the Crystallography Open Database"}, "values": {"band_gap_eV": 2.01, "mixing_energy_meV_per_atom": 4.9, "interaction_parameter_eV_per_shared_site": 0.291, "formation_energy_eV_per_atom": -2.833, "net_spin_moment_μB_per_atom": 0.02, "mean_sizes_of_spin_moments_in_atomic_spheres_μB": {"Mo": 0.37}, "density_g_per_cm3": 5.24, "volume_Å3_per_atom": 12.04, "volume_above_vegards_law_percent": 0.0}, "ground_state": {"method": "r²SCAN", "program": "dft", "energy_above_hull_meV_per_atom": 10}, "notes_on_the_results": {"notes": ["Among measured and predicted phases the hull is of Nb2O5 (C2/c), Nb12MoO33 (P1) and MoO2 (P2_1/c), and lies 5 meV per atom below the end members in this structure, from which the mixing energy is taken.", "Neither end member was found to have moments, and the cell was started with parallel spins on Mo. Another cell, which was started without spin, gave a mixing energy of 10.2 meV per atom, at x = 0.0625. No other start was tried, so a lower state may exist.", "One atom has most of the cell's spin, so the net moment is an isolated impurity's, and tells of no order.", "The structure is the supercell's average, in Nb2O5's symmetry, and the atoms lie up to 0.08 Å from its sites. A learned potential took the relaxation's first steps, and DFT finished it."]}, "run_times": {"this_property": ["r²SCAN single point, 2 runs (14 atoms): 7 s (60 k-points, spin-polarised) and 11 s (240 k-points) on 4 vCPUs (AMD EPYC).", "r²SCAN relaxation (14 atoms, 60 k-points, 6 steps): 4 s on 16 vCPUs (AMD EPYC).", "r²SCAN single point with band energies (14 atoms, 60 k-points, bands at 135 k-points): 5 s on 16 vCPUs (AMD EPYC).", "r²SCAN single point with band energies, 2 runs (14 atoms, 60 k-points): 5 s (bands at 27 k-points) and 6 s (bands at 42 k-points) on 4 vCPUs (AMD EPYC).", "The learned potential PET-MAD, first guess at the structure, which DFT may not use (14 atoms): 17 s on 4 vCPUs (AMD EPYC).", "r²SCAN single point, 8 runs (14 atoms): from 7 s (120 k-points, light settings) to 36 s (120 k-points, spin-polarised, light settings) on 4 vCPUs (AMD EPYC), summing to 2.5 min.", "r²SCAN single point, 8 runs: from 5 s (28 atoms, 60 k-points, spin-polarised, light settings) to 4.3 min (56 atoms, 150 k-points, spin-polarised) on 16 vCPUs (AMD EPYC), summing to 7.4 min.", "r²SCAN relaxation, 4 runs: from 10 s (14 atoms, 100 k-points, 7 steps) to 3.8 min (56 atoms, 64 k-points, spin-polarised, 8 steps) on 16 vCPUs (AMD EPYC), summing to 6.0 min.", "r²SCAN single point with band energies, 3 runs: from 12 s (14 atoms, 288 k-points, bands at 419 k-points) to 6.2 min (56 atoms, 150 k-points, bands at 146 k-points, spin-polarised) on 16 vCPUs (AMD EPYC), summing to 11 min.", "The learned potential PET-OMat, relaxations of the shaken end members, with the choice of their supercell (56 atoms): 34 s on 4 vCPUs (AMD EPYC).", "icet and the learned potential PET-OMat, search for a special quasirandom structure, and its relaxation to start DFT from (56 atoms): 1.7 min on 4 vCPUs (AMD EPYC).", "HSE06 single point with band energies (56 atoms, 12 k-points, bands at 2 k-points, spin-polarised): 2.3 min on 32 vCPUs (AMD EPYC).", "Together these used 8.2 vCPU-hours.", "Its runs, timed or not, include those on its pure end members."]}}